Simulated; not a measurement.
{"subject": "A step of wet etching: the Si–O bond of Si(OSiH₃)F₂–OSiH₃, attacked in water by water, helped by H₃PO₄, with 3 further water molecules", "context": "The cluster is a free molecule that stands for one site of SiO₂, with no lattice to hold it. The etchant is met in hot phosphoric acid. Clusters and etchants are crossed systematically, so this needn't be a workable etch, and one step's rate isn't a film's etch rate.", "cluster_smiles": "F[Si:1](F)(O[SiH3])[O:2][SiH3]", "etchant_smiles": "[OH2:3].OP(O)(O)=O", "numbered_atoms": "1 is the centre, 2 leaves it, and 3 or an atom like it attacks. Protons on N, O, S and halogens are free to move, so the names are of the starting forms.", "total_charge": 0, "method": {"search": "A learned potential (OrbMol-v2), with a correction for the solvent that we fitted to DFT, searched at random for the complexes, intermediates and saddles, with protons passing directly or by way of the other molecules. It kept only paths on which the named etchant breaks the named bond, though a water may bind the centre too, and which leave the cluster's other bonds whole. So an attack by another of the molecules, on another bond or on a capping group may be faster. Most of that search ran on a quicker network that we taught to copy the potential, which then refined the lowest. All structures are closed shells, so no path by way of radicals, or of the solid's own electrons and holes, was searched.", "structures_and_vibrations": "B3LYP-D4 in PySCF, in a C-PCM continuum of water with SMD's radii (but at least 2 Å for metals), then converged the lowest candidates, followed each saddle downhill to both its ends by relaxations in short steps, and gave the vibrations, by differences of its forces. Its basis is def2-SVP on H to F, and def2-TZVP on heavier atoms without the main groups' f functions, with diffuse functions on N, chalcogens and halogens. Every structure, vibration and energy here is from DFT or beyond. ", "energies": "Final energies are single points by PySCF, in the def2-TZVPD basis with density fitting, in SMD's continuum of water at 25 °C, with SMD18's radii for Br and I and at least 2 Å for each metal. Elements past Kr have def2's scalar-relativistic core potentials, and there is no other relativity, no spin–orbit coupling and no counterpoise correction. The second continuum is C-PCM, with 1.2 times the van der Waals radii (1.32 Å for H, and at least 2.4 Å for metals) and no surface tensions. The values in a vacuum are on the same structures. There most ions with two or more negative charges don't bind their last electrons, which only the basis holds in. CCSD(T) is a composite estimate of its basis limit in a vacuum, with ωB97M-V's solvation energy added: Hartree–Fock in quadruple zeta, MP2's correlation extrapolated from triple and quadruple zeta (both by PySCF), and Psi4's DLPNO-CCSD(T) less its local MP2 in triple zeta, with its normal cut-offs, but for a tight one on pairs and looser ones on triples. The bases are jun-cc-pV(n+d)Z for H, B to F and Al to Cl, cc-pwCVnZ for the d block, and aug-cc-pwCVnZ less its highest diffuse shell for the heavier p block, with core potentials from Cu on. The d block's outer cores and the heavier p block's d shells are correlated, and other cores are frozen. On 14 small reactions of ours, the local approximation was 0.014 eV (0.6% of their mean size) from canonical CCSD(T) on average, and at most 0.04 eV (3%), and bound every complex a little too weakly.", "charges_and_bond_orders": "Charges, Wiberg's bond orders (both in intrinsic atomic orbitals) and frontier levels are ωB97M-V's in SMD. Atoms are numbered by their lines in that point's own structure, and angles are in degrees.", "free_energies": "A free energy adds to each method's energy the zero-point and thermal terms of a rigid rotor and harmonic oscillator, with Grimme's free-rotor entropy for soft modes, at 1 mol/L. Each state is the lowest arrangement that was found for it, with no symmetry number or entropy of conformers, so values are for one bond. Changes of conformer and of hydrogen bonds, the moves of protons away from an intermediate's centre or within the reactants' and products' complexes, and a metal's uptake of water are all taken to be fast.", "barriers_and_rates": "The barrier is the largest rise in free energy along the path, from the separate reactants, their complex, or any intermediate that is reached before that rise's top. B3LYP-D4, with estimated thermal terms, judges which minima off the path are so reached. But where such a minimum seemed deep enough to raise the barrier, and its way in lay within about 30 kJ/mol of that top, ωB97M-V at 25 °C settles it for all methods. Every method's barrier is along the path that is lowest by ωB97M-V, which needn't be its own lowest. Rates are Eyring's, with no tunnelling or recrossing. The continuum is that of pure water at 25 °C at every temperature, which is a rough stand-in for a hot or concentrated bath, and its own entropy is counted in the energy. Bringing molecules together costs a gas's entropy here, so a barrier from the separate reactants probably grows too fast with temperature, by roughly 15 kJ/mol in 100 K, and these rates give no reliable activation energy."}, "known_errors": "These calculations missed their check against measurements, in every method. On 31 measured rates of molecules in water, ωB97M-V's barriers are 13 kJ/mol (17%) off on average, which is over a hundredfold in rate. It orders 49 of 53 clearly different pairs of molecules' rates rightly, but its differences are about as far off as the measured ones are large. Against 19 etch rates of Si, Ge and their compounds, each taken as one site's barrier, it's 27 kJ/mol (30%) off, and orders only 16 of 21 clear pairs rightly, so it doesn't predict selectivities. Its 22 activation energies are 30 kJ/mol (51%) too low on average. No molecule tested an oxidation, fluoride's attack on Si, or any bond of Si or Ge but Si–O, and nothing tested HfO₂, ZrO₂, a low-k film or any III–V compound but AlN. For Si–O bonds, ωB97M-V's barriers are 13 kJ/mol (19%) too high on average for four methylsiloxanes with H₃O⁺ and OH⁻, but 30 (30%) too low against six etch rates of silica. Water's own path also runs in such a bath, so a barrier above water's doesn't mean that this etchant slows the step. In our own tests, three new searches in place of the one, with an earlier and less thorough way of following them up, moved 102 barriers by 4 kJ/mol (6%) on average, 13 of them by over 10, and by at most 26. Converging and vibrating the structures again in a triple-zeta basis on every atom moved 21 smaller cases' barriers by 1.2 kJ/mol (1.4%) on average, and by at most 4. The forces leave out the grid's response. Adding it, on a finer grid, moved 34 structures' free energies by 0.3 kJ/mol on average (0.4% of a typical barrier), and by at most 3.", "separate_reactants": {"about": "The zero of every level is the cluster alone at 1 mol/L, and the etchant together with its waters at 1 mol/L, each in the continuum.", "cluster": {"centre": "Si2", "centre's_charge": 2.09, "centre's_neighbours": [{"atoms": "Si2–O6", "group": "O(Si), which leaves", "length_ang": 1.59, "bond_order": 0.78, "charge": -1.02, "hydrogen_bonds_accepted": 0}, {"atoms": "Si2–F1", "group": "F", "length_ang": 1.597, "bond_order": 0.64, "charge": -0.58, "hydrogen_bonds_accepted": 0, "angle_from_the_leaving_atom": 109}, {"atoms": "Si2–F3", "group": "F", "length_ang": 1.596, "bond_order": 0.64, "charge": -0.58, "hydrogen_bonds_accepted": 0, "angle_from_the_leaving_atom": 109}, {"atoms": "Si2–O4", "group": "O(Si)", "length_ang": 1.589, "bond_order": 0.78, "charge": -1.02, "hydrogen_bonds_accepted": 0, "angle_from_the_leaving_atom": 115}], "highest_filled_eV": -11.351, "lowest_empty_eV": 0.655, "imaginary_modes_counted_as_real_per_cm": ["36i"]}, "etchant_with_its_waters": {"molecules": "H₃PO₄ + 4 H₂O", "highest_filled_eV": -11.133}}, "mechanism": "associative: the centre takes a new group, and the bond breaks afterwards", "lowest_path_found": [{"point": "the reactants' complex", "molecules": "Si₃H₆O₂F₂ + H₃PO₄ + 4 H₂O", "free_energy_at_25_C_kJ_per_mol": {"ωB97M-V": 18.8, "PBE0-D3(BJ)": 21.4, "r²SCAN-D4": 17.4, "LC-ωPBE-D3(BJ)": 19.2, "ωB97M-V in C-PCM": 25.2}, "energy_without_thermal_terms_by_ωB97M-V_kJ_per_mol": -47.7, "centre": "Si2", "centre's_charge": 2.06, "centre's_neighbours": [{"atoms": "Si2–O6", "group": "O(Si), which leaves", "length_ang": 1.591, "bond_order": 0.78, "charge": -1.01, "hydrogen_bonds_accepted": 0}, {"atoms": "Si2–F1", "group": "F", "length_ang": 1.603, "bond_order": 0.63, "charge": -0.58, "hydrogen_bonds_accepted": 0, "angle_from_the_leaving_atom": 106}, {"atoms": "Si2–F3", "group": "F", "length_ang": 1.601, "bond_order": 0.63, "charge": -0.57, "hydrogen_bonds_accepted": 0, "angle_from_the_leaving_atom": 111}, {"atoms": "Si2–O4", "group": "O(Si)", "length_ang": 1.592, "bond_order": 0.78, "charge": -1.01, "hydrogen_bonds_accepted": 0, "angle_from_the_leaving_atom": 118}]}, {"point": "saddle 1", "what": "Between the two ends of its descents, Si2–O15 forms.", "unstable_mode_per_cm": "81i", "that_mode_mostly_changes": ["Si2–O15"], "free_energy_at_25_C_kJ_per_mol": {"ωB97M-V": 47.9, "PBE0-D3(BJ)": 50.0, "r²SCAN-D4": 44.5, "LC-ωPBE-D3(BJ)": 48.4, "ωB97M-V in C-PCM": 53.9}, "energy_without_thermal_terms_by_ωB97M-V_kJ_per_mol": -24.5, "centre": "Si2", "centre's_charge": 2.0, "centre's_neighbours": [{"atoms": "Si2–O6", "group": "O(Si), which leaves", "length_ang": 1.617, "bond_order": 0.73, "charge": -1.02, "hydrogen_bonds_accepted": 0}, {"atoms": "Si2–F1", "group": "F", "length_ang": 1.618, "bond_order": 0.61, "charge": -0.57, "hydrogen_bonds_accepted": 1, "angle_from_the_leaving_atom": 118}, {"atoms": "Si2–F3", "group": "F", "length_ang": 1.648, "bond_order": 0.57, "charge": -0.61, "hydrogen_bonds_accepted": 0, "angle_from_the_leaving_atom": 99}, {"atoms": "Si2–O4", "group": "O(Si)", "length_ang": 1.614, "bond_order": 0.74, "charge": -1.01, "hydrogen_bonds_accepted": 0, "angle_from_the_leaving_atom": 121}, {"atoms": "Si2–O15", "group": "OH₂", "length_ang": 2.16, "bond_order": 0.26, "charge": -0.69, "hydrogen_bonds_accepted": 1, "angle_from_the_leaving_atom": 81}]}, {"point": "intermediate 1", "what": "an adduct", "molecules": "Si₃H₈O₃F₂ + H₃PO₄ + 3 H₂O", "free_energy_at_25_C_kJ_per_mol": {"ωB97M-V": 43.9, "PBE0-D3(BJ)": 44.5, "r²SCAN-D4": 38.6, "LC-ωPBE-D3(BJ)": 42.4, "ωB97M-V in C-PCM": 50.5}, "energy_without_thermal_terms_by_ωB97M-V_kJ_per_mol": -33.1, "centre": "Si2", "centre's_charge": 1.97, "centre's_neighbours": [{"atoms": "Si2–O6", "group": "O(Si), which leaves", "length_ang": 1.658, "bond_order": 0.68, "charge": -1.0, "hydrogen_bonds_accepted": 1}, {"atoms": "Si2–F1", "group": "F", "length_ang": 1.63, "bond_order": 0.61, "charge": -0.59, "hydrogen_bonds_accepted": 0, "angle_from_the_leaving_atom": 119}, {"atoms": "Si2–F3", "group": "F", "length_ang": 1.697, "bond_order": 0.52, "charge": -0.61, "hydrogen_bonds_accepted": 0, "angle_from_the_leaving_atom": 93}, {"atoms": "Si2–O4", "group": "O(Si)", "length_ang": 1.658, "bond_order": 0.67, "charge": -1.01, "hydrogen_bonds_accepted": 1, "angle_from_the_leaving_atom": 118}, {"atoms": "Si2–O15", "group": "OH₂", "length_ang": 1.838, "bond_order": 0.45, "charge": -0.72, "hydrogen_bonds_accepted": 0, "angle_from_the_leaving_atom": 91}]}, {"point": "saddle 2", "what": "Between the two ends of its descents, H30 moves from O15 to O16.", "unstable_mode_per_cm": "350i", "that_mode_mostly_changes": ["O15–H30", "O16–H30"], "free_energy_at_25_C_kJ_per_mol": {"ωB97M-V": 43.8, "PBE0-D3(BJ)": 41.9, "r²SCAN-D4": 31.8, "LC-ωPBE-D3(BJ)": 42.0, "ωB97M-V in C-PCM": 53.1}, "energy_without_thermal_terms_by_ωB97M-V_kJ_per_mol": -19.0, "note": "By ωB97M-V, with the thermal terms, it lies under a neighbouring minimum, and so is no barrier from that side.", "centre": "Si2", "centre's_charge": 1.95, "centre's_neighbours": [{"atoms": "Si2–O6", "group": "O(Si), which leaves", "length_ang": 1.651, "bond_order": 0.7, "charge": -1.02, "hydrogen_bonds_accepted": 0}, {"atoms": "Si2–F1", "group": "F", "length_ang": 1.742, "bond_order": 0.45, "charge": -0.6, "hydrogen_bonds_accepted": 1, "angle_from_the_leaving_atom": 89}, {"atoms": "Si2–F3", "group": "F", "length_ang": 1.712, "bond_order": 0.49, "charge": -0.63, "hydrogen_bonds_accepted": 0, "angle_from_the_leaving_atom": 92}, {"atoms": "Si2–O4", "group": "O(Si)", "length_ang": 1.652, "bond_order": 0.69, "charge": -1.02, "hydrogen_bonds_accepted": 0, "angle_from_the_leaving_atom": 121}, {"atoms": "Si2–O15", "group": "OH", "length_ang": 1.702, "bond_order": 0.61, "charge": -0.78, "hydrogen_bonds_accepted": 1, "angle_from_the_leaving_atom": 121}], "other_changing_bonds": [{"atoms": "O15–H30", "length_ang": 1.241, "bond_order": 0.38}, {"atoms": "O16–H30", "length_ang": 1.173, "bond_order": 0.45}], "other_imaginary_modes_counted_as_real_per_cm": ["12i"]}, {"point": "intermediate 2", "what": "an adduct", "molecules": "Si₃H₇O₃F₂⁻ + H₃PO₄ + H₃O⁺ + 2 H₂O", "free_energy_at_25_C_kJ_per_mol": {"ωB97M-V": 44.7, "PBE0-D3(BJ)": 44.4, "r²SCAN-D4": 36.2, "LC-ωPBE-D3(BJ)": 44.4, "ωB97M-V in C-PCM": 52.2}, "energy_without_thermal_terms_by_ωB97M-V_kJ_per_mol": -30.9, "centre": "Si2", "centre's_charge": 1.94, "centre's_neighbours": [{"atoms": "Si2–O6", "group": "O(Si), which leaves", "length_ang": 1.668, "bond_order": 0.67, "charge": -1.0, "hydrogen_bonds_accepted": 1}, {"atoms": "Si2–F1", "group": "F", "length_ang": 1.726, "bond_order": 0.46, "charge": -0.59, "hydrogen_bonds_accepted": 1, "angle_from_the_leaving_atom": 89}, {"atoms": "Si2–F3", "group": "F", "length_ang": 1.722, "bond_order": 0.48, "charge": -0.63, "hydrogen_bonds_accepted": 0, "angle_from_the_leaving_atom": 92}, {"atoms": "Si2–O4", "group": "O(Si)", "length_ang": 1.65, "bond_order": 0.71, "charge": -1.01, "hydrogen_bonds_accepted": 0, "angle_from_the_leaving_atom": 121}, {"atoms": "Si2–O14", "group": "OH", "length_ang": 1.699, "bond_order": 0.64, "charge": -0.83, "hydrogen_bonds_accepted": 2, "angle_from_the_leaving_atom": 118}]}, {"point": "saddle 3", "what": "Between the two ends of its descents, H25 moves from O9 to O6.", "unstable_mode_per_cm": "571i", "that_mode_mostly_changes": ["O6–H25", "O9–H25"], "free_energy_at_25_C_kJ_per_mol": {"ωB97M-V": 45.9, "PBE0-D3(BJ)": 42.8, "r²SCAN-D4": 34.2, "LC-ωPBE-D3(BJ)": 39.8, "ωB97M-V in C-PCM": 45.4}, "energy_without_thermal_terms_by_ωB97M-V_kJ_per_mol": -11.6, "centre": "Si2", "centre's_charge": 1.96, "centre's_neighbours": [{"atoms": "Si2–O6", "group": "O(Si), which leaves", "length_ang": 1.828, "bond_order": 0.45, "charge": -0.92, "hydrogen_bonds_accepted": 1}, {"atoms": "Si2–F1", "group": "F", "length_ang": 1.641, "bond_order": 0.59, "charge": -0.58, "hydrogen_bonds_accepted": 0, "angle_from_the_leaving_atom": 86}, {"atoms": "Si2–F3", "group": "F", "length_ang": 1.685, "bond_order": 0.54, "charge": -0.63, "hydrogen_bonds_accepted": 0, "angle_from_the_leaving_atom": 176}, {"atoms": "Si2–O4", "group": "O(Si)", "length_ang": 1.654, "bond_order": 0.67, "charge": -1.01, "hydrogen_bonds_accepted": 1, "angle_from_the_leaving_atom": 91}, {"atoms": "Si2–O15", "group": "OH", "length_ang": 1.67, "bond_order": 0.69, "charge": -0.86, "hydrogen_bonds_accepted": 1, "angle_from_the_leaving_atom": 88}], "other_changing_bonds": [{"atoms": "O6–H25", "length_ang": 1.222, "bond_order": 0.39}, {"atoms": "O9–H25", "length_ang": 1.184, "bond_order": 0.44}]}, {"point": "intermediate 3", "what": "an adduct", "molecules": "Si₃H₈O₃F₂ + H₃PO₄ + 3 H₂O", "free_energy_at_25_C_kJ_per_mol": {"ωB97M-V": 43.2, "PBE0-D3(BJ)": 44.1, "r²SCAN-D4": 38.9, "LC-ωPBE-D3(BJ)": 39.9, "ωB97M-V in C-PCM": 43.1}, "energy_without_thermal_terms_by_ωB97M-V_kJ_per_mol": -20.3, "centre": "Si2", "centre's_charge": 1.97, "centre's_neighbours": [{"atoms": "Si2–O6", "group": "OH(Si), which leaves", "length_ang": 1.887, "bond_order": 0.4, "charge": -0.85, "hydrogen_bonds_accepted": 0}, {"atoms": "Si2–F1", "group": "F", "length_ang": 1.628, "bond_order": 0.6, "charge": -0.59, "hydrogen_bonds_accepted": 0, "angle_from_the_leaving_atom": 87}, {"atoms": "Si2–F3", "group": "F", "length_ang": 1.681, "bond_order": 0.54, "charge": -0.62, "hydrogen_bonds_accepted": 0, "angle_from_the_leaving_atom": 178}, {"atoms": "Si2–O4", "group": "O(Si)", "length_ang": 1.643, "bond_order": 0.69, "charge": -1.01, "hydrogen_bonds_accepted": 0, "angle_from_the_leaving_atom": 85}, {"atoms": "Si2–O15", "group": "OH", "length_ang": 1.655, "bond_order": 0.71, "charge": -0.87, "hydrogen_bonds_accepted": 1, "angle_from_the_leaving_atom": 88}], "imaginary_modes_counted_as_real_per_cm": ["33i"]}, {"point": "saddle 4", "what": "Between the two ends of its descents, Si2–O6 breaks.", "unstable_mode_per_cm": "75i", "that_mode_mostly_changes": ["Si2–O6"], "free_energy_at_25_C_kJ_per_mol": {"ωB97M-V": 55.7, "PBE0-D3(BJ)": 55.8, "r²SCAN-D4": 50.3, "LC-ωPBE-D3(BJ)": 56.4, "ωB97M-V in C-PCM": 59.0}, "energy_without_thermal_terms_by_ωB97M-V_kJ_per_mol": -18.3, "centre": "Si2", "centre's_charge": 1.99, "centre's_neighbours": [{"atoms": "Si2–O6", "group": "OH(Si), which leaves", "length_ang": 2.139, "bond_order": 0.26, "charge": -0.86, "hydrogen_bonds_accepted": 0}, {"atoms": "Si2–F1", "group": "F", "length_ang": 1.617, "bond_order": 0.61, "charge": -0.57, "hydrogen_bonds_accepted": 0, "angle_from_the_leaving_atom": 80}, {"atoms": "Si2–F3", "group": "F", "length_ang": 1.642, "bond_order": 0.58, "charge": -0.61, "hydrogen_bonds_accepted": 0, "angle_from_the_leaving_atom": 174}, {"atoms": "Si2–O4", "group": "O(Si)", "length_ang": 1.63, "bond_order": 0.71, "charge": -1.01, "hydrogen_bonds_accepted": 1, "angle_from_the_leaving_atom": 85}, {"atoms": "Si2–O15", "group": "OH", "length_ang": 1.632, "bond_order": 0.76, "charge": -0.87, "hydrogen_bonds_accepted": 1, "angle_from_the_leaving_atom": 87}]}, {"point": "the products' complex", "molecules": "Si₂H₄O₂F₂ + H₃PO₄ + SiH₄O + 3 H₂O", "free_energy_at_25_C_kJ_per_mol": {"ωB97M-V": 37.5, "PBE0-D3(BJ)": 31.4, "r²SCAN-D4": 29.3, "LC-ωPBE-D3(BJ)": 35.7, "ωB97M-V in C-PCM": 42.1}, "energy_without_thermal_terms_by_ωB97M-V_kJ_per_mol": -32.9, "centre": "Si2", "centre's_charge": 2.06, "centre's_neighbours": [{"atoms": "Si2–O6", "group": "OH(Si), which leaves", "length_ang": 4.324, "bond_order": 0, "charge": -0.89, "hydrogen_bonds_accepted": 1}, {"atoms": "Si2–F1", "group": "F", "length_ang": 1.598, "bond_order": 0.64, "charge": -0.58, "hydrogen_bonds_accepted": 0}, {"atoms": "Si2–F3", "group": "F", "length_ang": 1.602, "bond_order": 0.64, "charge": -0.58, "hydrogen_bonds_accepted": 0}, {"atoms": "Si2–O4", "group": "O(Si)", "length_ang": 1.595, "bond_order": 0.77, "charge": -1.02, "hydrogen_bonds_accepted": 0}, {"atoms": "Si2–O15", "group": "OH", "length_ang": 1.601, "bond_order": 0.82, "charge": -0.92, "hydrogen_bonds_accepted": 1}], "imaginary_modes_counted_as_real_per_cm": ["10i"]}], "barrier": {"at_25_C_kJ_per_mol": {"ωB97M-V": 55.7, "PBE0-D3(BJ)": 55.8, "r²SCAN-D4": 50.3, "LC-ωPBE-D3(BJ)": 56.4, "ωB97M-V in C-PCM": 59.0}, "range_over_the_methods_kJ_per_mol": 8.7, "that_range_as_percent_of_ωB97M-V's_barrier": 16, "by_ωB97M-V_it_runs": "from the separate reactants to saddle 4", "its_parts_by_ωB97M-V_kJ_per_mol": {"energy_in_a_vacuum": -63.1, "the_continuum": 44.8, "zero_point_energy": 8.7, "thermal_enthalpy": -4.8, "minus_T_times_entropy": 70.0}, "the_same_rise_by_the_structures'_B3LYP-D4_kJ_per_mol": 58.5}, "rates": [{"celsius": 25, "barrier_by_ωB97M-V_kJ_per_mol": 55.7, "log10_of_the_rate_per_second_with_1_mol_per_L_of_etchant": {"ωB97M-V": 3.0, "PBE0-D3(BJ)": 3.0, "r²SCAN-D4": 4.0, "LC-ωPBE-D3(BJ)": 2.9, "ωB97M-V in C-PCM": 2.5}, "log10_of_the_dilute_rate_constant_from_the_separate_reactants_by_ωB97M-V_L_per_mol_s": 3.0}, {"celsius": 80, "barrier_by_ωB97M-V_kJ_per_mol": 68.3, "log10_of_the_rate_per_second_with_1_mol_per_L_of_etchant": {"ωB97M-V": 2.8, "PBE0-D3(BJ)": 2.7, "r²SCAN-D4": 3.6, "LC-ωPBE-D3(BJ)": 2.7, "ωB97M-V in C-PCM": 2.3}}, {"celsius": 160, "barrier_by_ωB97M-V_kJ_per_mol": 86.5, "log10_of_the_rate_per_second_with_1_mol_per_L_of_etchant": {"ωB97M-V": 2.5, "PBE0-D3(BJ)": 2.5, "r²SCAN-D4": 3.2, "LC-ωPBE-D3(BJ)": 2.4, "ωB97M-V in C-PCM": 2.1}}], "another_path": {"mechanism": "associative: the centre takes a new group, and the bond breaks afterwards", "points": ["the reactants' complex", "saddle 1", "intermediate 1", "saddle 2", "intermediate 2", {"point": "saddle 5", "what": "Between the two ends of its descents, Si2–O6 breaks and H25 moves from O9 to O6.", "unstable_mode_per_cm": "170i", "that_mode_mostly_changes": ["Si2–O6"], "free_energy_at_25_C_kJ_per_mol": {"ωB97M-V": 67.1, "PBE0-D3(BJ)": 66.3, "r²SCAN-D4": 60.9, "LC-ωPBE-D3(BJ)": 66.6, "ωB97M-V in C-PCM": 78.5}, "energy_without_thermal_terms_by_ωB97M-V_kJ_per_mol": -4.7, "centre": "Si2", "centre's_charge": 2.0, "centre's_neighbours": [{"atoms": "Si2–O6", "group": "OH(Si), which leaves", "length_ang": 2.269, "bond_order": 0.21, "charge": -0.87, "hydrogen_bonds_accepted": 0}, {"atoms": "Si2–F1", "group": "F", "length_ang": 1.607, "bond_order": 0.62, "charge": -0.57, "hydrogen_bonds_accepted": 0, "angle_from_the_leaving_atom": 79}, {"atoms": "Si2–F3", "group": "F", "length_ang": 1.634, "bond_order": 0.59, "charge": -0.6, "hydrogen_bonds_accepted": 0, "angle_from_the_leaving_atom": 177}, {"atoms": "Si2–O4", "group": "O(Si)", "length_ang": 1.627, "bond_order": 0.72, "charge": -1.0, "hydrogen_bonds_accepted": 1, "angle_from_the_leaving_atom": 82}, {"atoms": "Si2–O15", "group": "OH", "length_ang": 1.625, "bond_order": 0.76, "charge": -0.88, "hydrogen_bonds_accepted": 1, "angle_from_the_leaving_atom": 82}], "other_changing_bonds": [{"atoms": "O6–H25", "length_ang": 1.021, "bond_order": 0.66}, {"atoms": "O9–H25", "length_ang": 1.541, "bond_order": 0.17}], "other_imaginary_modes_counted_as_real_per_cm": ["14i"]}, "the products' complex"], "barrier_at_25_C_kJ_per_mol": {"ωB97M-V": 67.1, "PBE0-D3(BJ)": 66.3, "r²SCAN-D4": 60.9, "LC-ωPBE-D3(BJ)": 66.6, "ωB97M-V in C-PCM": 78.5}}, "other_minima": [{"point": "intermediate 4", "what": "an adduct", "molecules": "Si₃H₉PO₆F₂ + 4 H₂O", "free_energy_at_25_C_kJ_per_mol": {"ωB97M-V": 21.3, "PBE0-D3(BJ)": 21.6, "r²SCAN-D4": 14.7, "LC-ωPBE-D3(BJ)": 18.9, "ωB97M-V in C-PCM": 23.9}, "energy_without_thermal_terms_by_ωB97M-V_kJ_per_mol": -46.8, "centre": "Si2", "centre's_charge": 1.96, "centre's_neighbours": [{"atoms": "Si2–O6", "group": "O(Si), which leaves", "length_ang": 1.661, "bond_order": 0.68, "charge": -1.0, "hydrogen_bonds_accepted": 1}, {"atoms": "Si2–F1", "group": "F", "length_ang": 1.711, "bond_order": 0.5, "charge": -0.62, "hydrogen_bonds_accepted": 0, "angle_from_the_leaving_atom": 91}, {"atoms": "Si2–F3", "group": "F", "length_ang": 1.644, "bond_order": 0.58, "charge": -0.58, "hydrogen_bonds_accepted": 1, "angle_from_the_leaving_atom": 118}, {"atoms": "Si2–O4", "group": "O(Si)", "length_ang": 1.644, "bond_order": 0.7, "charge": -1.02, "hydrogen_bonds_accepted": 0, "angle_from_the_leaving_atom": 123}, {"atoms": "Si2–O12", "group": "O(P)", "length_ang": 1.801, "bond_order": 0.48, "charge": -0.96, "hydrogen_bonds_accepted": 0, "angle_from_the_leaving_atom": 89}]}], "net_reaction": {"about": "That bond's reaction with the neutral reagent, between separate molecules in the continuum with no explicit water, each at 1 mol/L but for water, which is pure. Against eight measured equilibria, ωB97M-V's net reactions are 28 kJ/mol (109%) too favourable for the four in which HF replaces a borate's OH, and 6 (47%) off on average for the rest.", "smiles": "F[Si](F)(O[SiH3])O[SiH3] + O >> O[SiH3] + O[Si](F)(F)O[SiH3]", "free_energy_at_25_C_kJ_per_mol": {"ωB97M-V": 6.5, "PBE0-D3(BJ)": 7.6, "r²SCAN-D4": 5.5, "LC-ωPBE-D3(BJ)": 9.4, "CCSD(T)": 9.1, "ωB97M-V in C-PCM": 7.0}, "energy_without_thermal_terms_by_ωB97M-V_kJ_per_mol": 17.1}, "other_saddles_or_held_points": {"about": "These are the structures' own B3LYP-D4 energies, with no thermal terms, above the reactants' complex. None is on the paths above.", "list": [{"between": ["the reactants' complex", "intermediate 4"], "is_a_saddle": true, "energy_kJ_per_mol": 15.1, "changing_bonds_ang": ["Si–O 2.24"]}]}, "starts_in_the_search": 9774, "series": ["Si–OSiH₃, with F or OSiH₃ on the centre, in which what changes is the number of OSiH₃ groups on the centre", "Si(OSiH₃)–OSiH₃, with OH or F on the centre, in which what changes is the number of F groups on the centre", "Si(OSiH₃)F₂–OSiH₃ with each etchant"], "structures_ang": {"the separate cluster": ["F 0.261 2.665 0.626", "Si -0.542 1.388 0.104", "F -1.991 1.951 -0.260", "O 0.155 0.840 -1.214", "Si 0.895 -0.224 -2.245", "O -0.681 0.331 1.283", "Si -0.407 -1.057 2.145", "H 0.279 -0.064 -3.579", "H 0.693 -1.600 -1.737", "H 2.336 0.105 -2.293", "H 0.588 -1.880 1.422", "H 0.105 -0.674 3.479", "H -1.691 -1.781 2.269"], "the reactants' complex": ["F 2.863 3.321 1.241", "Si 1.778 2.241 0.766", "F 0.392 3.031 0.904", "O 2.102 1.924 -0.760", "Si 1.597 1.494 -2.280", "O 1.861 1.044 1.812", "Si 1.265 -0.326 2.531", "O 0.818 -2.264 -1.017", "O -2.141 -0.035 -1.712", "P -1.615 0.141 -0.244", "O -2.282 -0.956 0.669", "O -0.127 0.131 -0.143", "O -2.320 1.472 0.171", "O -1.918 2.293 2.598", "O -0.815 -1.741 -3.143", "O -1.018 -3.227 0.764", "H 2.490 2.214 -3.219", "H 0.202 1.923 -2.506", "H 1.760 0.041 -2.474", "H 1.534 -1.506 1.687", "H 2.009 -0.459 3.806", "H -0.174 -0.178 2.823", "H 0.656 -1.352 -0.669", "H -0.345 -1.310 -3.873", "H -0.112 -2.020 -2.507", "H -1.775 1.533 3.186", "H 1.778 -2.394 -1.014", "H -1.801 -1.852 0.713", "H -1.054 2.736 2.555", "H -2.169 1.772 1.131", "H -1.618 -0.690 -2.295", "H -1.540 -3.944 0.372", "H -0.281 -3.060 0.127"], "saddle 1": ["F 0.716 2.239 -1.357", "Si 0.282 0.790 -1.931", "F -0.793 1.405 -3.018", "O 1.307 0.115 -2.979", "Si 2.341 -1.114 -3.353", "O -0.735 -0.108 -1.050", "Si -2.153 -0.949 -1.159", "O 0.009 3.109 1.345", "O -1.832 -0.167 2.041", "P -0.390 -0.406 2.564", "O -0.545 -0.227 4.134", "O -0.088 -1.921 2.359", "O 0.652 0.500 1.989", "O -2.526 2.194 1.431", "O 1.663 0.115 -0.414", "O 1.267 -2.579 0.291", "H 2.524 -1.109 -4.822", "H 1.760 -2.404 -2.916", "H 3.643 -0.897 -2.682", "H -3.279 -0.106 -0.703", "H -2.038 -2.160 -0.321", "H -2.375 -1.347 -2.571", "H 0.264 3.145 0.408", "H 0.318 2.219 1.635", "H -2.124 0.805 1.825", "H 0.280 -0.326 4.641", "H 0.427 -2.190 1.510", "H -1.650 2.666 1.383", "H -3.026 2.637 2.134", "H 2.552 0.506 -0.444", "H 1.311 0.293 0.509", "H 0.724 -3.015 -0.385", "H 1.514 -1.711 -0.094"], "intermediate 1": ["F -1.851 -1.326 -2.180", "Si -0.682 -0.334 -1.627", "F -1.044 0.769 -2.865", "O 0.902 -0.455 -2.101", "Si 1.640 -0.393 -3.592", "O -1.055 0.748 -0.427", "Si -1.167 2.414 -0.460", "O -2.337 -2.722 0.923", "O 2.471 -0.274 3.596", "P 1.317 -0.153 2.517", "O 1.339 -1.252 1.512", "O 1.545 1.263 1.909", "O 0.013 -0.080 3.376", "O 2.556 1.218 -0.439", "O -0.356 -1.653 -0.389", "O -2.155 -0.189 1.966", "H 0.805 -1.095 -4.593", "H 1.855 1.013 -4.003", "H 2.946 -1.074 -3.447", "H -2.380 2.841 -1.193", "H 0.042 2.994 -1.084", "H -1.267 2.838 0.953", "H -0.862 -0.116 2.855", "H -3.139 -2.897 0.408", "H 2.495 -1.118 4.082", "H 2.437 2.074 -0.883", "H 1.966 1.273 0.971", "H 2.004 0.590 -0.948", "H -1.833 0.149 1.098", "H 0.324 -1.468 0.340", "H -1.147 -2.104 0.053", "H -2.521 -1.897 1.427", "H -2.861 0.415 2.245"], "saddle 2": ["F -1.935 -0.241 1.439", "Si -1.392 -1.129 0.042", "F -0.864 -1.893 -1.396", "O -0.215 -1.840 0.958", "Si 1.103 -2.779 0.658", "O -2.895 -1.802 -0.083", "Si -3.613 -2.873 -1.111", "O 3.042 0.738 -0.095", "O -0.491 1.162 3.051", "P 0.541 1.947 2.171", "O -0.001 2.325 0.831", "O 0.818 3.172 3.132", "O 1.853 1.116 2.105", "O 1.556 2.628 -1.392", "O -1.031 0.363 -0.692", "O 0.251 0.789 -2.685", "H 0.711 -4.105 0.124", "H 2.017 -2.118 -0.308", "H 1.812 -2.960 1.946", "H -2.892 -4.168 -1.127", "H -3.683 -2.329 -2.489", "H -4.990 -3.091 -0.607", "H 2.308 0.948 1.184", "H 2.819 -0.123 -0.485", "H -1.082 0.561 2.516", "H 1.776 3.527 -1.678", "H 1.585 3.722 2.893", "H 0.989 2.705 -0.584", "H 0.790 1.577 -2.354", "H -0.409 0.518 -1.755", "H -0.812 1.135 -0.104", "H 2.650 1.412 -0.700", "H -0.318 1.108 -3.407"], "intermediate 2": ["F -0.348 0.957 0.068", "Si -1.271 -0.502 0.069", "F -2.119 -2.000 0.032", "O -1.784 -0.182 1.605", "Si -2.741 -0.956 2.704", "O -2.114 0.063 -1.255", "Si -3.500 -0.470 -1.997", "O 1.740 -0.164 -1.979", "O 4.009 2.825 1.367", "P 3.096 1.649 0.846", "O 3.192 1.430 -0.627", "O 3.612 0.478 1.728", "O 1.641 2.026 1.309", "O 0.188 -1.325 -0.212", "O -0.202 1.088 -3.101", "O 2.055 -1.525 1.855", "H -4.116 -1.142 2.181", "H -2.792 -0.094 3.908", "H -2.170 -2.274 3.073", "H -3.869 0.576 -2.979", "H -4.593 -0.633 -1.011", "H -3.268 -1.747 -2.712", "H 1.207 -0.680 -1.291", "H 2.331 0.489 -1.448", "H 3.941 3.655 0.863", "H 0.068 -2.274 -0.378", "H 1.037 0.387 -2.491", "H 2.512 -2.368 1.704", "H 3.000 -0.357 1.773", "H 0.890 1.583 0.821", "H -0.921 0.882 -2.464", "H 1.399 -1.448 1.124", "H -0.112 2.054 -3.083"], "saddle 3": ["F -2.799 -2.212 -1.076", "Si -1.333 -1.478 -1.008", "F -0.978 -2.071 -2.545", "O -0.038 -2.251 -0.328", "Si 0.441 -3.130 0.984", "O -1.856 -0.841 0.624", "Si -3.365 -0.861 1.347", "O 2.169 -0.567 -1.306", "O -0.030 0.202 1.790", "P 0.633 1.416 1.156", "O -0.278 1.989 0.023", "O 0.816 2.515 2.225", "O 2.044 1.095 0.595", "O 2.453 4.426 1.844", "O -1.112 0.103 -1.495", "O 0.750 0.516 -3.448", "H -0.520 -2.989 2.102", "H 0.530 -4.557 0.593", "H 1.778 -2.645 1.393", "H -3.764 -2.245 1.683", "H -4.367 -0.238 0.454", "H -3.218 -0.063 2.585", "H 2.096 0.417 -0.199", "H 1.552 -1.281 -1.052", "H -0.950 -0.303 1.241", "H 2.306 4.870 0.993", "H 1.485 3.278 2.039", "H 3.369 4.105 1.803", "H 0.915 1.444 -3.683", "H -0.594 0.216 -2.328", "H -0.664 1.275 -0.604", "H 1.767 -0.167 -2.114", "H 0.762 0.034 -4.290"], "intermediate 3": ["F 0.058 -2.540 0.081", "Si -1.039 -1.496 -0.515", "F -0.890 -2.141 -2.060", "O -2.637 -1.853 -0.378", "Si -3.839 -2.530 -1.288", "O -1.200 -0.832 1.244", "Si -2.640 -0.663 2.121", "O 2.875 -0.703 -1.214", "O 0.966 0.015 2.171", "P 1.575 1.215 1.511", "O 0.582 1.867 0.479", "O 1.913 2.319 2.553", "O 2.923 0.910 0.780", "O 3.261 4.377 1.796", "O -0.502 0.005 -0.957", "O 1.075 0.208 -3.138", "H -5.072 -2.470 -0.471", "H -4.030 -1.767 -2.543", "H -3.514 -3.941 -1.603", "H -3.217 -1.987 2.419", "H -3.585 0.196 1.383", "H -2.212 0.001 3.373", "H 2.880 0.261 -0.017", "H 2.536 -1.570 -0.941", "H -0.314 -0.490 1.675", "H 2.923 4.733 0.958", "H 2.454 3.123 2.229", "H 4.188 4.149 1.613", "H 0.931 -0.349 -3.919", "H -0.055 0.065 -1.838", "H 0.102 1.184 -0.098", "H 2.264 -0.397 -1.924", "H 1.240 1.101 -3.482"], "saddle 4": ["F -2.479 -2.350 -0.620", "Si -1.050 -1.626 -0.840", "F -0.792 -2.290 -2.319", "O 0.240 -2.255 -0.067", "Si 0.574 -3.108 1.321", "O -1.583 -0.835 1.075", "Si -3.113 -0.842 1.771", "O 2.476 -0.390 -0.861", "O 0.143 0.691 2.199", "P 0.800 1.758 1.397", "O -0.111 2.132 0.176", "O 0.986 3.029 2.321", "O 2.230 1.443 0.871", "O 0.993 3.190 -1.846", "O -0.999 -0.080 -1.358", "O 1.103 0.724 -2.965", "H -0.646 -3.812 1.778", "H 1.633 -4.084 0.982", "H 1.060 -2.185 2.368", "H -3.467 -2.222 2.166", "H -4.097 -0.315 0.800", "H -3.039 0.034 2.961", "H 2.320 0.683 0.164", "H 1.864 -1.112 -0.626", "H -0.889 -0.240 1.523", "H 0.334 2.619 -0.626", "H 1.454 3.783 1.920", "H 0.405 3.795 -2.325", "H 1.075 2.385 -2.418", "H 0.253 0.383 -2.603", "H -0.921 0.656 -0.717", "H 2.112 -0.023 -1.704", "H 1.131 0.463 -3.898"], "the products' complex": ["F 1.213 -1.949 -2.902", "Si 0.258 -0.751 -2.449", "F -0.779 -0.576 -3.658", "O -0.547 -1.164 -1.136", "Si -1.656 -2.138 -0.378", "O 1.666 -1.284 1.605", "Si 1.873 -2.905 1.332", "O 2.577 0.735 0.225", "O -0.166 0.136 2.736", "P -0.725 1.322 1.887", "O -1.882 0.745 1.027", "O 0.320 2.071 1.127", "O -1.484 2.227 2.947", "O -2.512 1.847 -1.182", "O 1.184 0.546 -2.298", "O 0.050 2.727 -1.463", "H -1.283 -2.255 1.044", "H -1.615 -3.473 -1.021", "H -3.003 -1.552 -0.532", "H 1.138 -3.607 2.407", "H 1.330 -3.301 0.009", "H 3.314 -3.257 1.380", "H 0.529 -0.460 2.290", "H 2.104 -0.588 1.018", "H 2.347 0.605 -0.715", "H -1.658 2.243 -1.480", "H 1.844 1.302 0.560", "H 0.387 3.602 -1.710", "H -2.741 1.179 -1.847", "H -0.906 2.708 3.565", "H 0.778 1.435 -2.040", "H -2.133 1.203 0.136", "H 0.179 2.629 -0.484"], "saddle 5": ["F -2.902 -1.165 -0.789", "Si -1.321 -0.909 -0.924", "F -1.156 -1.378 -2.481", "O -0.368 -2.025 -0.220", "Si -0.406 -3.007 1.132", "O -1.659 -0.295 1.234", "Si -3.109 0.200 1.893", "O 2.611 0.630 -1.530", "O 0.512 0.621 2.237", "P 1.132 1.803 1.545", "O 0.048 2.511 0.612", "O 1.405 2.911 2.664", "O 2.406 1.555 0.771", "O 2.203 -1.911 -1.481", "O -0.852 0.642 -1.049", "O 0.634 1.499 -3.096", "H -1.806 -3.341 1.470", "H 0.335 -4.231 0.752", "H 0.272 -2.348 2.266", "H -3.987 -0.980 2.056", "H -3.762 1.190 1.005", "H -2.825 0.816 3.210", "H 2.484 1.027 -0.558", "H 2.465 -0.383 -1.491", "H -0.805 0.069 1.657", "H 2.847 -2.384 -0.931", "H 1.972 3.646 2.374", "H 1.336 -2.062 -1.052", "H 0.578 2.452 -3.272", "H -0.405 0.918 -1.893", "H -0.375 1.859 -0.013", "H 1.905 1.005 -2.133", "H 0.593 1.066 -3.965"], "intermediate 4": ["F 2.499 1.678 0.764", "Si 0.944 1.065 0.400", "F 0.348 2.589 0.561", "O 0.954 0.067 1.706", "Si 2.015 -0.376 2.888", "O 1.446 0.579 -1.107", "Si 2.915 0.765 -1.872", "O -0.041 -1.417 -2.348", "O -3.137 -0.013 -0.268", "P -1.920 -0.081 0.696", "O -1.668 -1.530 1.163", "O -0.720 0.524 -0.026", "O -2.319 0.686 1.981", "O -2.088 3.218 1.839", "O -2.715 -1.000 -2.564", "O -0.045 -2.940 -0.117", "H 2.355 0.777 3.755", "H 3.255 -0.936 2.298", "H 1.342 -1.417 3.698", "H 3.253 2.197 -2.027", "H 3.990 0.056 -1.143", "H 2.740 0.150 -3.208", "H 0.424 -0.635 -1.969", "H -3.140 -1.867 -2.662", "H -1.739 -1.181 -2.562", "H -1.259 3.269 1.326", "H 0.460 -1.672 -3.137", "H 0.838 -2.905 0.284", "H -2.760 3.649 1.286", "H -2.298 1.715 1.927", "H -2.995 -0.427 -1.211", "H -0.971 -2.117 0.638", "H 0.038 -2.473 -0.989"]}, "run_times": ["search by a learned potential (OrbMol-v2) plus a model of solvation (33 atoms): 1,562 s on 32 vCPUs (AMD EPYC).", "convergence of saddles, with the descents to their ends, by B3LYP-D4 in C-PCM water, in PySCF, 6 runs (33 atoms): 913 to 1,300 s each on 16 vCPUs (AMD EPYC, Intel Xeon).", "relaxation of the lowest candidates by B3LYP-D4 in C-PCM water, in PySCF, 8 runs (33 atoms): 76 to 2,113 s each on 16 vCPUs (AMD EPYC, Intel Xeon).", "vibrations by B3LYP-D4 in C-PCM water, in PySCF, 12 runs (33 atoms): 1,063 to 1,871 s each on 32 vCPUs (AMD EPYC, Intel Xeon).", "def2-TZVPD single points in PySCF, in four functionals in SMD water, and in ωB97M-V also in C-PCM and a vacuum, 13 runs (33 atoms): 1,030 to 1,686 s each on 8 vCPUs (AMD EPYC, Intel Xeon).", "search by a learned potential (OrbMol-v2) plus a model of solvation, 2 runs (13 to 20 atoms): 125 to 636 s each on 16 vCPUs (AMD EPYC, Intel Xeon).", "relaxation of the lowest candidates by B3LYP-D4 in C-PCM water, in PySCF, 4 runs (3 to 13 atoms): 17 to 294 s each on 4 vCPUs (AMD EPYC).", "vibrations by B3LYP-D4 in C-PCM water, in PySCF, 2 runs (13 to 20 atoms): 110 to 343 s each on 16 vCPUs (AMD EPYC, Intel Xeon).", "relaxation of the lowest candidates by B3LYP-D4 in C-PCM water, in PySCF (20 atoms): 182 s on 8 vCPUs (AMD EPYC).", "search by a learned potential (OrbMol-v2) plus a model of solvation, 3 runs (3 to 10 atoms): 10 to 237 s each on 4 vCPUs (AMD EPYC, Intel Xeon).", "vibrations by B3LYP-D4 in C-PCM water, in PySCF, 3 runs (3 to 10 atoms): 7 to 150 s each on 4 vCPUs (AMD EPYC, Intel Xeon).", "def2-TZVPD single points in PySCF, in four functionals in SMD water, and in ωB97M-V also in C-PCM and a vacuum, 5 runs (3 to 20 atoms): 18 to 464 s each on 4 vCPUs (AMD EPYC, Intel Xeon)."]}